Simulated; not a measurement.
{"material": "Fm-3m TiC(100) on P6₃/mmc Sr(0001)", "family": "joints between two conductors", "design": {"substrate": "Sr", "film": "TiC", "fit": 1}, "method": "One abrupt interface between two stoichiometric slabs in vacuum, at 0 K, with the film strained to the substrate. Indices are on the axes of each space group's standard setting. Each crystal was relaxed beforehand in r²SCAN+rVV10 in VASP. The learned potential PET-MAD ranked its faces and endings, and with D3 chose the arrangement, and but for magnetic metals and some other magnets set the film's thinning and inner displacements and each slab's far face, which DFT holds as they are. r²SCAN+rVV10 in our DFT code (PAW, 480 eV, dipole correction) relaxed up to 6 Å on each side of the interface, and the same atoms of each slab alone, for up to three pairs of endings. The values are those of the pair with the highest work of separation less the cost of its two cuts, which is the potential's less what the bare slabs gain in DFT.", "check_against_measurements": {"summary": "The works were compared with published values for 30 pairs. The 6 pairs of solid elements, whose values rest on estimated surface energies, were 0.27 J/m² off (root mean square), but the 24 of a metal on a carbide, nitride or boride, mostly measured as liquid drops and then raised by 28% (the median by which the solid metals' calculated surface energies exceed their liquids' measured surface tensions), were 1.3 J/m² too high on average, and their differences hardly beat predicting none (1.15 against 1.26 J/m²). The work functions of 41 faces, nearly all of elements, were 0.31 eV off, and 0.11 eV too low on average. Works between other compounds, and the distance, are unchecked. About a fifth of the library was added after this comparison: most of its magnets, ordered alloys and semimetals, every crystal of over 24 atoms, and those with Pr, Nd or a noble gas.", "properties": {"work of separation": {"bar": "missed, with an error in a change of 1.18 J/m², against a bar of 0.45 and 1.44 for predicting no change", "least_change_taken_as_resolved": "1.45 J/m²"}, "contact potential": {"bar": "missed, with an error in a change of 0.41 eV, against a bar of 0.30 and 0.82 for predicting no change", "least_change_taken_as_resolved": "0.45 eV"}}}, "warnings": ["Nothing tests how far the two crystals would react in time, or whether this interface could be grown. Other faces, endings or oxygen contents can give very different values."], "substrate": {"formula": "Sr", "space_group": "P6_3/mmc", "lattice_lengths_A": [4.275, 4.275, 7.102], "face": "(0001)", "cells_in_the_ending": 1, "outer_planes_before_relaxing": "Sr, Sr at 3.6 Å", "bare_work_function_eV": 2.81}, "film": {"formula": "TiC", "space_group": "Fm-3m", "lattice_lengths_A": [4.326, 4.326, 4.326], "face": "(100)", "cells_in_the_ending": 1, "outer_planes_before_relaxing": "TiC, TiC at 2.2 Å", "on_the_relaxed_bare_face": "each element's outermost atom lies at a depth of 0.0 Å for C and 0.1 Å for Ti", "note": "The lattice lengths are the unstrained crystal's, and the bare levels the strained film's.", "bare_work_function_eV": 4.63}, "fit": "5 cells of TiC(100) on 3 of Sr(0001), with [001] along [11-20], in 47.5 Å² and 72 atoms; the film is strained by +2.7% and −1.2% in the plane and −0.1% along its normal", "values": {"work_of_separation_J_per_m2": 1.52, "shortest_distance_across_A": 2.66, "contact_potential_eV": 1.81}, "standard_errors": {}, "definitions": {"work_of_separation_J_per_m2": "The energy to part the interface into two relaxed slabs, with the film still strained.", "shortest_distance_across_A": "The shortest distance between an atom of the substrate and one of the film.", "contact_potential_eV": "The film's work function less the substrate's, on the bare faces that join."}, "search": ["the learned potential PET-MAD, with D3's dispersion, relaxed 32 placings, and has a work of separation of 1.73 J/m² for this one", "Sr ends, before relaxing and in one cell of its face, in Sr, Sr at 3.6 Å", "TiC ends, before relaxing and in one cell of its face, in TiC, TiC at 2.2 Å"], "other_endings": [], "bonding": "shortest distance across 2.66 Å (C–Sr, the film's atom first); contacts within 1.17 times their covalent radii and 0.7 Å of both atoms' shortest: C–Sr 6.3 per nm² at 2.66–2.86 Å, Ti–Sr 4.2 per nm² at 2.95–2.96 Å", "structure": {"cell_A": [[4.275, 0.0, 0.0], [-2.138, 11.108, 0.0], [0.0, 0.0, 38.4]], "symbols": "Sr Sr Sr Sr Sr Sr Sr Sr Sr Sr Sr Sr Ti C Ti C Ti C Ti C Ti C Ti C Ti C Ti C Ti C Ti C Ti C Ti C Ti C Ti C Ti C Ti C Ti C Ti C Ti C Ti C Ti C Ti C Ti C Ti C Ti C Ti C Ti C Ti C Ti C Ti C", "substrate_atoms": 12, "positions_from_the_learned_potential_A": [[0.01, 2.47, 7.21], [2.15, 1.24, 10.66], [0.0, 2.46, 14.18], [2.15, 1.15, 17.77], [2.15, 6.17, 7.21], [0.01, 4.95, 10.66], [2.13, 6.16, 14.16], [-0.02, 5.06, 17.77], [0.01, 9.88, 7.21], [2.15, 8.65, 10.66], [0.0, 9.88, 14.14], [2.15, 8.65, 17.69], [0.03, 10.9, 31.09], [2.17, 10.9, 31.19], [2.17, 10.9, 29.01], [0.03, 10.9, 29.02], [0.03, 10.9, 26.87], [2.17, 10.9, 26.87], [2.17, 10.9, 24.72], [0.03, 10.9, 24.7], [0.03, 10.9, 22.59], [2.17, 10.91, 22.53], [2.17, 10.93, 20.49], [0.03, 10.91, 20.26], [2.17, 4.24, 31.09], [0.03, 4.24, 31.19], [0.03, 4.24, 29.01], [2.17, 4.24, 29.02], [2.17, 4.24, 26.87], [0.03, 4.24, 26.87], [0.03, 4.24, 24.73], [2.17, 4.24, 24.71], [2.17, 4.25, 22.62], [0.03, 4.24, 22.57], [0.03, 4.21, 20.58], [2.17, 4.24, 20.32], [0.03, 2.02, 31.09], [2.17, 2.02, 31.19], [2.17, 2.02, 29.01], [0.03, 2.02, 29.02], [0.03, 2.02, 26.87], [2.17, 2.02, 26.87], [2.17, 2.01, 24.73], [0.03, 2.01, 24.71], [0.03, 2.01, 22.62], [2.17, 2.02, 22.57], [2.17, 2.05, 20.58], [0.03, 2.02, 20.31], [2.17, 8.68, 31.09], [0.03, 8.68, 31.19], [0.03, 8.68, 29.01], [2.17, 8.68, 29.02], [2.17, 8.68, 26.87], [0.03, 8.68, 26.87], [0.03, 8.68, 24.72], [2.17, 8.68, 24.7], [2.17, 8.68, 22.58], [0.03, 8.68, 22.52], [0.03, 8.69, 20.49], [2.17, 8.68, 20.31], [0.03, 6.46, 31.09], [2.17, 6.46, 31.19], [2.17, 6.46, 29.01], [0.03, 6.46, 29.02], [0.03, 6.46, 26.87], [2.17, 6.46, 26.87], [2.17, 6.47, 24.72], [0.03, 6.47, 24.7], [0.03, 6.47, 22.59], [2.17, 6.46, 22.53], [2.17, 6.43, 20.49], [0.03, 6.45, 20.25]], "relaxed_positions_A": [[0.01, 2.47, 7.21], [2.15, 1.24, 10.66], [0.01, 2.46, 14.18], [2.14, 1.14, 17.75], [2.15, 6.17, 7.21], [0.01, 4.95, 10.66], [2.13, 6.16, 14.17], [-0.01, 5.08, 17.75], [0.01, 9.88, 7.21], [2.15, 8.65, 10.66], [0.0, 9.89, 14.16], [2.15, 8.65, 17.68], [0.03, 10.9, 31.09], [2.17, 10.9, 31.19], [2.17, 10.9, 29.01], [0.03, 10.9, 29.02], [0.03, 10.9, 26.87], [2.17, 10.9, 26.87], [2.17, 10.9, 24.73], [0.03, 10.9, 24.7], [0.03, 10.9, 22.6], [2.17, 10.91, 22.52], [2.16, 10.92, 20.48], [0.03, 10.91, 20.26], [2.17, 4.24, 31.09], [0.03, 4.24, 31.19], [0.03, 4.24, 29.01], [2.17, 4.24, 29.02], [2.17, 4.24, 26.87], [0.03, 4.24, 26.87], [0.03, 4.24, 24.74], [2.17, 4.24, 24.71], [2.17, 4.25, 22.62], [0.03, 4.24, 22.57], [0.03, 4.21, 20.57], [2.17, 4.23, 20.31], [0.03, 2.02, 31.09], [2.17, 2.02, 31.19], [2.17, 2.02, 29.01], [0.03, 2.02, 29.02], [0.03, 2.02, 26.87], [2.17, 2.02, 26.87], [2.17, 2.01, 24.74], [0.03, 2.02, 24.71], [0.03, 2.01, 22.62], [2.17, 2.02, 22.56], [2.17, 2.05, 20.57], [0.03, 2.02, 20.3], [2.17, 8.68, 31.09], [0.03, 8.68, 31.19], [0.03, 8.68, 29.01], [2.17, 8.68, 29.02], [2.17, 8.68, 26.87], [0.03, 8.68, 26.87], [0.03, 8.68, 24.72], [2.17, 8.68, 24.7], [2.17, 8.68, 22.57], [0.03, 8.68, 22.52], [0.03, 8.68, 20.48], [2.16, 8.68, 20.34], [0.03, 6.46, 31.09], [2.17, 6.46, 31.19], [2.17, 6.46, 29.01], [0.03, 6.46, 29.02], [0.03, 6.46, 26.87], [2.17, 6.46, 26.87], [2.17, 6.47, 24.73], [0.03, 6.47, 24.7], [0.03, 6.46, 22.6], [2.17, 6.46, 22.52], [2.17, 6.44, 20.49], [0.03, 6.45, 20.25]], "largest_force_eV_per_A": 0.048}, "run_times": ["structure search with the learned potential PET-MAD and D3 (72 atoms): 86 s on 16 vCPUs (Intel Xeon).", "r²SCAN+rVV10 relaxation of a slab in our DFT code, 2 runs (60 to 72 atoms): 39 to 70 s each on 16 vCPUs (AMD EPYC).", "r²SCAN+rVV10 single point of a slab in our DFT code, 2 runs (60 to 72 atoms): 31 to 94 s each on 16 vCPUs (AMD EPYC).", "r²SCAN+rVV10 relaxation of a slab in our DFT code (12 atoms): 25 s on 16 vCPUs (AMD EPYC).", "r²SCAN+rVV10 single point of a slab in our DFT code (12 atoms): 49 s on 16 vCPUs (AMD EPYC)."]}